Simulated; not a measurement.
{"formula": "Sc2S3", "space_group": "P-1", "property": "point defect", "of": {"defect": "Cl on S's site", "site": ["S", "2i", 0.3467, 0.218, 0.3815]}, "method": {"name": "r²SCAN supercell at one k-point, searched from several starting structures in PBEsol, corrected for its size, and set against HSE06's band edges", "program": "VASP 6.6.1, with our DFT code for the band edges and the permittivity, and pydefect 0.10.1 for the correction"}, "notes": ["Only the nearest neighbours are listed, so longer bonds may be left out.", "The remaining notes are on the crystal's structure and ground state.", "The gap in r²SCAN is typically 20 to 30% too narrow, by our tests."], "caution": "Some of these results are doubtful; see the notes after them.", "structure": {"cell": {"a": 6.41, "b": 6.409, "c": 12.266, "alpha": 79.98, "beta": 85.02, "gamma": 60.04}, "sites": [["Sc", "1a", 0, 0, 0], ["Sc", "1g", 0, 0.5, 0.5], ["Sc", "2i", 0.3324, 0.3327, 0], ["Sc", "2i", 0.3329, 0.8409, 0.4778], ["Sc", "2i", 0.3349, 0.7474, 0.7531], ["S", "2i", 0.0086, 0.7069, 0.8806], ["S", "2i", 0.0258, 0.1134, 0.6186], ["S", "2i", 0.3214, 0.4858, 0.6185], ["S", "2i", 0.3335, 0.0309, 0.8806], ["S", "2i", 0.343, 0.6171, 0.1213], ["S", "2i", 0.3467, 0.218, 0.3815]], "relaxed_in": "r²SCAN", "starting_structure": "a guess, made by putting other elements into another crystal's structure, and relaxing or resizing it with learned potentials"}, "values": {"host_band_gap_eV": 2.23, "stable_charges": [1, 0], "transition_levels": [{"charges": "+1/0", "above_valence_band_eV": 2.19, "below_conduction_band_eV": 0.04, "kind": "shallow donor"}], "formation_energy_with_fermi_level_at_valence_band_top_eV": {"+1": -1.38, "0": 0.81}, "formation_energy_with_fermi_level_in_mid_gap_eV": -0.26, "growth_for_these_energies": {"favours_the_defect": "most", "chemical_potentials_from_elements_at_0_K_eV": {"Cl": -2.34, "S": -1.73}, "in_equilibrium_with": ["solid Sc₃S₄ (structure by analogy)", "solid ScSCl from OQMD"]}}, "ground_state": {"method": "r²SCAN", "program": "our DFT code", "energy_above_hull_meV_per_atom": 12, "magnetic_order": "none"}, "notes_on_the_results": {"notes": ["Charges from +1 to −1 were calculated, in a supercell of 60 atoms whose images lie 11.1 Å apart. There, at one mean-value k-point, away from Γ, VASP relaxed twelve defect structures with PBEsol, and then, with r²SCAN, the best at each charge that the defect held. A relaxation stops, often at its first step in the second functional, once it is predicted to gain under 4 meV more in the first or 8 meV in the second, and that gain is counted. One that runs out of steps may have up to 50 meV left. The size correction (after Kumagai and Oba) uses a static permittivity of 19 to 20 by axis. Of three sites it is on the one that is lowest at a charge of +1, by 0.10 and 0.22 eV in PBEsol. Its other charges were started only there, and on another site its levels may differ. Of the six sites that S has, only three were calculated.", "Aligned by the mean electrostatic potential, HSE06's valence-band top lies 0.30 eV below r²SCAN's, and its conduction-band bottom 0.32 eV above r²SCAN's, whose gap is 1.61 eV with the supercell's settings. Unless it is said below, a deep level stays put while those edges move, so its depth changes by that edge's shift.", "The level (+1/0) is shallow: no deeper state of its electron was found by a search that began in PBEsol, and a hydrogen-like model with a calculated band mass of 1.1 free-electron masses binds it by roughly 0.039 eV.", "At a charge of +1, it has 4 Sc at 2.65 to 2.79 Å, where S had 4 Sc at 2.54 to 2.64 Å.", "At a charge of −1 the extra electrons spread widely from each of the search's usual starting structures that settled in PBEsol, whose conduction band lies too low. So four distorted starting structures were relaxed again at a k-point where that band lies 0.07 eV higher. None gave a settled structure with those electrons localised in the gap. A DX centre isn't ruled out.", "Cl₂ is taken as no richer than at 1000 K and 1 bar, and all else is at 0 K. With the Fermi level less than 1.38 eV above the valence-band top its energy is below zero, so it would form until it had pushed the Fermi level back.", "The remaining notes are on the crystal's structure and ground state.", "The crystal lies 12 meV per atom above another structure of this formula, one from the Materials Project in space group Fddd."], "on_the_method": {"known_error": "Twenty donors' levels were 0.15 eV from measured ones on average, but the seven deeper than 0.1 eV were 0.4 off and the worst 1.4; formation energies were 0.5 eV off for Schottky and Frenkel pairs, nearly all in halides, and a like calculation of neutral oxygen vacancies was 0.8 eV off."}}, "run_times": {"this_property": ["Our DFT code, r²SCAN single point (20 atoms, 24 k-points): 12 s on 4 vCPUs (AMD EPYC).", "Our DFT code, HSE06 single point with band energies (20 atoms, 30 k-points, bands at 5 k-points): 3.9 min on 32 vCPUs (AMD EPYC).", "Our DFT code, r²SCAN single point with band energies (20 atoms, 60 k-points, bands at 4 k-points): 14 s on 16 vCPUs (AMD EPYC).", "Our DFT code, r²SCAN DFPT Γ-point phonons, permittivity and Born charges with their ground state (20 atoms, 40 k-points, further k-points of its own for the field's response): 1.8 min on 16 vCPUs (AMD EPYC).", "pydefect, finite-size charge corrections, 11 runs: 2 to 3 s each on 4 vCPUs (AMD EPYC), summing to 28 s.", "Its runs, timed or not, include those on the perfect crystal, and any on an element, but not those behind its hull of competing phases."]}}